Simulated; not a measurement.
{"formula": "Bi2InCrO6", "space_group": "P2_1/c", "property": "Bader charges", "method": {"name": "r²SCAN+U (U = 1 eV on Cr), with Bader's analysis of the density", "program": "our DFT code", "known_error": "In our tests on over 100 crystals, our DFT code's and VASP's mean charges of an element differed by 0.01 e in the median, and by about 0.3 e at most, in perchlorates, where our DFT code's match a calculation with all the electrons."}, "notes": ["A Bader charge is not an oxidation state: in a salt it's usually smaller, and in an alloy it also counts how the atoms share the space.", "Our own script averages the atoms' charges, and gives any maximum of the density on a bond between two like atoms of a non-metal or metalloid to those atoms.", "The values leave out spin–orbit coupling.", "The remaining notes are on the crystal's structure and ground state.", "In our tests on oxides, the gap in r²SCAN with a U missed measured ones by 0.5 eV on average, and was about as often too wide as too narrow.", "With spin–orbit coupling a gap in r²SCAN+U is usually too narrow, so it needn't be nearer the real one than the gap without.", "r²SCAN+U can choose the wrong magnetic order, or give one to a crystal that really has none."], "caution": "The crystal's structure or ground state is in some doubt; see the notes after the results.", "values": {"mean_charges_e": {"Bi": 1.94, "In": 1.95, "Cr": 1.88, "O": -1.28}, "mean_basin_volumes_Å3": {"Bi": 16.9, "In": 11.2, "Cr": 7.8, "O": 12.4}}, "structure": {"cell": {"a": 5.473, "b": 5.841, "c": 9.632, "beta": 124.46}, "sites": [["Bi", "4e", 0.2348, 0.0469, 0.7448], ["In", "2a", 0, 0, 0], ["Cr", "2d", 0.5, 0, 0.5], ["O", "4e", 0.1452, 0.1785, 0.4554], ["O", "4e", 0.2692, 0.7047, 0.4443], ["O", "4e", 0.3722, 0.0371, 0.2605]], "relaxed_in": "r²SCAN+U (U = 1 eV on Cr)", "starting_structure": "a calculated one from the Alexandria database"}, "ground_state": {"method": "r²SCAN+U", "program": "our DFT code", "energy_above_hull_meV_per_atom": 45, "magnetic_order": "ferromagnetic", "kind_of_order_is_decided_in_this_method": false}, "notes_on_the_results": {"notes": ["The remaining notes are on the crystal's structure and ground state.", "The magnetic order is undecided, since the lowest states are too close to rank with confidence.", "The gap depends on the order: in r²SCAN+U and on the same k-points, another state, with opposed spins and no net moment, has a gap that is 0.30 eV wider."]}, "run_times": {"this_property": ["Our DFT code, r²SCAN+U single point with Bader charges (20 atoms, 160 k-points, spin-polarised): 37 s on 16 vCPUs (AMD EPYC)."]}}